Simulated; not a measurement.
{"defect": "N in place of O", "place": "1.6 Å from the electrode's outer plane at interface 1", "stack": "amorphous HfO₂ between Ti₃AlC(001) electrodes", "series": ["N in place of O, in a stack of amorphous HfO₂ between Ti₃AlC(001) electrodes, by its depth", "Impurities in place of O at interface 1, in a stack of amorphous HfO₂ between Ti₃AlC(001) electrodes, by the element", "N in place of O at the interface, for amorphous HfO₂ between electrodes, by the electrode"], "model": "The clean cell has 285 atoms and an area of 139 Å², with sides of 11.8 and 11.8 Å. It repeats the electrode and the oxide with no vacuum, so it's a shorted capacitor with two interfaces, whose outer planes of metal are 18.5 Å apart. The electrode is 5 atomic planes of cubic antiperovskite Ti₃AlC(001), ending in its planes of Ti and Al, as a stand-in for TiAlC. It has r²SCAN's lattice. The oxide has its exact formula, with no further oxygen for the electrode. So thin a glass lies partly in layers along the electrodes. The learned potential PET-MAD melted the oxide and cooled it over 19 ps to its bulk's density, with springs that kept the electrode whole and the layers from mixing. r²SCAN took the lowest of 3 such stacks, tried 14 local disturbances on it (none of the last round lowered it by over 0.06 eV), and relaxed its atoms and period. It is one model, and a real interface has many structures. A barrier comes from a straight line through the oxide's inner potentials, extended towards the metal, though in a glass they can bend. ", "method": "Plane-wave PAW DFT, with waves that fade out about a cutoff of 510 eV and end at 561, a shifted 2×2×1 k-mesh and 0.2 eV of Gaussian smearing, extrapolated to none. The meta-GGA r²SCAN relaxed all the atoms. The screened hybrid HSE06, the meta-GGA LAK and the GGA PBEsol are single points on its structures. Each functional's last run had a search for lower electronic states, and a free spin unless a note says otherwise. A hybrid gives the oxide the widest gap of these, and is the least suited to the metal. The learned potential PET-MAD relaxed 24 starts at this site. r²SCAN relaxed 3 of the resulting forms. Before r²SCAN's lowest form was chosen, another learned potential relaxed 64 distortions of the best so far, and r²SCAN relaxed 1 of the new forms that it gave. The lattice is the clean stack's. Every formation energy includes r²SCAN's step to a 4×4×1 mesh, which is +0.00 eV. The oxide's band edges are its bulk's in the same functional, lined up by the potential at its inner atoms. A glass's lie in the tails of its bands. The cell is neutral, so any charge on the defect comes from the electrodes, whose Fermi level sets it. Every value is for this cell's 7.2 × 10¹³ defects per cm², with no correction to a lone defect. Inside the oxide that density favours smaller charges, lowers a positive defect's levels and raises a negative one's. No value has vibrations or temperature.", "known_errors": "Against 10 measured barriers for electrons, in stacks with stoichiometric interfaces, HSE06 was 1.34 eV off on average (42% of their size), mostly too low. That failed our check, as it did no better between like cases than predicting no change. Against 8 measured barriers for electrons, in stacks with oxidised interfaces, HSE06 was 0.80 eV off on average (25% of their size), mostly too low. That failed our check, as it did no better between like cases than predicting no change. A defect's shift of the barrier had the measured sign in 9 of 9 cases in HSE06, as a median over sites, though 7 of those medians were under 0.1 eV. No formation energy or size of a shift was checked. Where this model's barriers differ from a real gate's, a defect inside the oxide can take another charge there, and its energy differs by about its charge times that. In r²SCAN, doubling the cell's area (at one k-point) lowered the formation energies of charged defects inside the oxide by 0.07 to 0.21 eV in HfO₂ (four cases, averaging 3.5% of their mean size) and by 0.4 to 0.5 eV in SiO₂ (three, 23%). It moved two in amorphous Al₂O₃ by −0.1 and +0.7 eV, the second of which had rebuilt the small cell's glass, and two at an interface by up to 0.06 eV. A harder search, from other random starts, agreed within 0.02 eV in 22 of 23 sampled cases, and lowered one O vacancy in a glass by 1.4 eV (23%). Both used only PET-MAD. Further starts from another learned potential lowered 5 of 50 cases by over 0.1 eV, by a median of 0.4 eV (19%) and up to 4.8, and the method says whether this case had those. No search annealed, so a lower form can still be missed, above all in a glass.", "notes": ["In r²SCAN and PBEsol the oxide's inner atoms hold a little charge at the Fermi level, in the tails of the electrode's states or in states of their own.", "With a free spin HSE06 makes a false magnet of this electrode (0.10 μB on its average atom), so its values here have no spin."], "conventions": "A formation energy exchanges atoms with N₂ molecules and O₂ molecules. Edges and peaks count from the Fermi level, and the near atoms' places from the defect, with z rising through the oxide from interface 1 to 2. The barrier runs from the Fermi level to the oxide's conduction edge. The bands' shift fades towards a far electrode because the two are shorted. The barrier's shift follows that of the bands back to the nearer interface, and a positive one raises the electrode's effective work function. A peak is one in the density of Kohn–Sham states on the oxide's atoms near the defect, between −5 and +2.8 eV, and isn't a charge transition level. An orbital of both spins that lay wholly on those atoms would count as two states.", "the_site_in_the_clean_stack_in_r²SCAN": [{"atom": "O237", "bonds_angstrom": ["Al 1.83", "Hf 2.07", "Hf 2.14"], "bader_charge": -1.54}], "formation_energy_eV": {"HSE06": 2.87, "LAK": 2.98, "r²SCAN": 2.87, "PBEsol": 2.75}, "electron_barrier_of_the_clean_interface_eV": {"HSE06": 1.19, "LAK": 0.94, "r²SCAN": 0.91, "PBEsol": 0.75}, "shift_of_that_barrier_eV": {"HSE06": 0.11, "LAK": 0.09, "r²SCAN": 0.09, "PBEsol": 0.08}, "agreement_of_the_functionals": {"formation_energy": "the same sign in all, with a spread of 0.23 eV, or 8% of its mean size", "shift_of_the_barrier": "the same sign in all, with a spread of 0.03 eV, or 32% of its mean size"}, "relaxed_structure": {"r²SCAN": {"bonds_angstrom": {"N286": {"Al85": 1.84, "Hf154": 2.04, "Hf137": 2.1, "Ti86": 2.44}}, "largest_move_of_a_host_atom_angstrom": {"within 5 Å": 0.31, "beyond": 0.07}, "near_atoms_angstrom": {"N286": [0.0, 0.0, 0.0], "Al85": [0.89, -0.08, -1.61], "Hf154": [-0.56, 1.59, 1.15], "Hf137": [-0.61, -1.61, 1.2], "Ti86": [-1.99, -0.19, -1.4], "O208": [-1.18, 0.01, 2.36], "O218": [-2.42, -1.17, 0.35], "O201": [1.58, -1.06, 2.2], "O140": [-2.42, 1.78, 0.11], "O185": [0.81, 3.04, 0.46], "O179": [0.89, -3.09, 0.42], "O259": [0.62, 1.66, 2.85], "Ti84": [0.92, 3.04, -1.53], "Hf170": [2.79, -2.19, 0.95], "Al91": [-2.06, 2.67, -1.61], "O145": [3.7, -0.37, 0.42], "Ti88": [0.93, -3.25, -1.62]}}}, "other_minima_without_the_electronic_search": {"r²SCAN": [{"eV_higher": 0.38, "bonded_to": "three Ti, two Al and one Hf"}, {"eV_higher": 1.24, "bonded_to": "two Hf, one Al and one Ti"}]}, "electrons": {"HSE06": {"oxide_edges_nearest_the_defect_in_the_clean_stack_eV": {"valence": -4.36, "conduction": 1.19}, "those_edges_as_the_layer_of_defects_shifts_them_eV": {"valence": -4.28, "conduction": 1.27}, "peaks_that_it_adds_in_that_gap": [{"eV": -4.07, "state": "filled", "states_on_the_near_atoms": 1.7, "mostly_on": ["N286"]}], "bader_electrons_gained_by_the_electrode": -0.41, "bader_charges": {"N286": -2.0, "Al85": 0.03, "Hf154": 2.66, "Hf137": 2.69, "Ti86": 1.51}, "their_changes_from_the_clean_stack": {"Al85": 0.17, "Hf154": -0.08, "Hf137": -0.06, "Ti86": 0.12}, "shift_of_the_oxide's_bands_eV_by_distance_from_that_interface": {"4 Å": 0.08, "7 Å": 0.07, "9 Å": 0.06, "12 Å": 0.04, "14 Å": 0.02}}, "LAK": {"oxide_edges_nearest_the_defect_in_the_clean_stack_eV": {"valence": -3.65, "conduction": 0.94}, "those_edges_as_the_layer_of_defects_shifts_them_eV": {"valence": -3.58, "conduction": 1.01}, "peaks_that_it_adds_in_that_gap": "none found", "bader_electrons_gained_by_the_electrode": -0.41, "bader_charges": {"N286": -2.0, "Al85": -0.21, "Hf154": 2.67, "Hf137": 2.7, "Ti86": 1.58}, "their_changes_from_the_clean_stack": {"Al85": 0.19, "Hf154": -0.07, "Hf137": -0.06, "Ti86": 0.1}, "spin_on_the_near_atoms_muB": 0.01, "shift_of_the_oxide's_bands_eV_by_distance_from_that_interface": {"4 Å": 0.07, "7 Å": 0.06, "9 Å": 0.05, "12 Å": 0.04, "14 Å": 0.02}}, "r²SCAN": {"oxide_edges_nearest_the_defect_in_the_clean_stack_eV": {"valence": -3.54, "conduction": 0.91}, "those_edges_as_the_layer_of_defects_shifts_them_eV": {"valence": -3.47, "conduction": 0.97}, "peaks_that_it_adds_in_that_gap": "none found", "bader_electrons_gained_by_the_electrode": -0.39, "bader_charges": {"N286": -1.97, "Al85": -0.04, "Hf154": 2.62, "Hf137": 2.64, "Ti86": 1.49}, "their_changes_from_the_clean_stack": {"Al85": 0.17, "Hf154": -0.08, "Hf137": -0.06, "Ti86": 0.11}, "spin_on_the_near_atoms_muB": 0.01, "shift_of_the_oxide's_bands_eV_by_distance_from_that_interface": {"4 Å": 0.07, "7 Å": 0.06, "9 Å": 0.05, "12 Å": 0.04, "14 Å": 0.02}}, "PBEsol": {"oxide_edges_nearest_the_defect_in_the_clean_stack_eV": {"valence": -3.14, "conduction": 0.75}, "those_edges_as_the_layer_of_defects_shifts_them_eV": {"valence": -3.08, "conduction": 0.81}, "peaks_that_it_adds_in_that_gap": "none found", "bader_electrons_gained_by_the_electrode": -0.36, "bader_charges": {"N286": -1.9, "Al85": 0.12, "Hf154": 2.5, "Hf137": 2.52, "Ti86": 1.36}, "their_changes_from_the_clean_stack": {"Al85": 0.14, "Hf154": -0.08, "Hf137": -0.06, "Ti86": 0.11}, "spin_on_the_near_atoms_muB": 0.0, "shift_of_the_oxide's_bands_eV_by_distance_from_that_interface": {"4 Å": 0.06, "7 Å": 0.05, "9 Å": 0.04, "12 Å": 0.03, "14 Å": 0.02}}}, "run_times": ["search of the defect's forms with the learned potential PET-MAD (285 atoms): 454 s on 16 vCPUs (AMD EPYC).", "relaxation with r²SCAN (285 atoms): 162 s on 16 vCPUs (AMD EPYC).", "single point with r²SCAN, 3 runs (285 atoms): 2,310 to 4,502 s each on 32 vCPUs (AMD EPYC).", "relaxation with r²SCAN, 5 runs (285 atoms): 1,094 to 1,567 s each on 32 vCPUs (AMD EPYC).", "relaxations with a learned potential, and not DFT (285 atoms): 13 s on one shared H100.", "single point with r²SCAN, 2 runs (285 atoms): 148 to 185 s each on one H200.", "single point with HSE06, 3 runs (285 atoms): 109 to 978 s each on one H200.", "single point with LAK, 2 runs (285 atoms): 3,416 to 3,482 s each on 32 vCPUs (AMD EPYC, Intel Xeon).", "single point with PBEsol, 2 runs (285 atoms): 705 to 959 s each on 32 vCPUs (AMD EPYC, Intel Xeon)."]}